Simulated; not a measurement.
{"formula": "V2Cr4Ga3C3", "space_group": "C2/c", "property": "orbital make-up of the electronic states", "method": {"name": "r²SCAN, with Löwdin's projections of the states", "program": "our DFT code", "known_error": "In our tests on 61 crystals, our DFT code and VASP agreed within 0.05 eV on a centre and 1 point on a share nine times in ten, but another choice of orbitals often changes a share by 10 to 60% of itself, and typically moves a centre by 0.1 eV, or by 0.3 for an early metal's d and 0.7 for a metal's p."}, "notes": ["Our DFT code projects the states on free atoms' orbitals, made orthogonal by Löwdin's method, and our own script averages over energy, so counts and shares are approximate.", "A shell's centre is the mean energy of the middle 80% of its filled states, over all its element's atoms, and its marks are the means around their 10% and 90% points. Its count includes its share of the bonds, so a formally empty shell has one too.", "Energies are from the Fermi level, and states are counted down to −17 eV. A shell may have gaps between its marks, so its centre is a mean and needn't be a level. Weight in a distant band can pull a mark far out, and the centre too.", "Densities of states are of both spins, and are converged to about 5%, except beside narrow peaks and in dips. Those at the Fermi level are averaged over about 0.1 eV, so beside a steep edge they take in its tail.", "The rest of the states lies in shells that aren't named, such as most elements' outer s, or in no orbital, as between the atoms. Most metals' empty p shells aren't projected on, so their neighbours' counts and shares take in part of that weight.", "The remaining notes are on the crystal's structure and ground state.", "r²SCAN puts the magnetic metals Cr, Fe and Co too low in energy beside many of their compounds, so one that has been made can seem unstable, most of all where that element is among its competing phases.", "A non-collinear magnetic order, of which none was calculated, may be lower.", "r²SCAN can give a metal moments that are too large, or that the real one lacks, and can choose the wrong order."], "caution": "The crystal's structure or ground state is in some doubt; see the notes after the results.", "structure": {"cell": {"a": 8.696, "b": 5.035, "c": 12.928, "beta": 103.06}, "sites": [["V", "8f", 0.055, 0.0859, 0.9117], ["Cr", "8f", 0.1108, 0.4152, 0.0851], ["Cr", "8f", 0.2202, 0.4131, 0.415], ["Ga", "4e", 0, 0.5696, 0.25], ["Ga", "8f", 0.1748, 0.0917, 0.2498], ["C", "4c", 0.25, 0.25, 0], ["C", "8f", 0.0825, 0.2473, 0.5]], "relaxed_in": "r²SCAN", "starting_structure": "a calculated one from the Open Quantum Materials Database"}, "values": {"filled_shells": {"V 3d": {"electrons_per_atom": 3.9, "centre_eV": -2.69, "lower_mark_eV": -6.7, "upper_mark_eV": -0.5}, "Cr 3d": {"electrons_per_atom": 5.1, "centre_eV": -2.6, "lower_mark_eV": -6.4, "upper_mark_eV": -0.4}, "Ga 4s": {"electrons_per_atom": 1.1, "centre_eV": -6.74, "lower_mark_eV": -9.9, "upper_mark_eV": -3.2}, "Ga 4p": {"electrons_per_atom": 2.2, "centre_eV": -3.71, "lower_mark_eV": null, "upper_mark_eV": -1.4}, "C 2p": {"electrons_per_atom": 3.2, "centre_eV": -4.82, "lower_mark_eV": -6.4, "upper_mark_eV": -3.1}}, "states_at_the_fermi_level_per_eV_per_atom": 0.51, "mean_states_per_eV_per_atom_in_ranges_from_the_fermi_level": {"−1.5 to 0 eV": 0.57, "−0.3 to 0 eV": 0.54, "0 to 0.3 eV": 0.51, "0 to 1.5 eV": 0.72}, "shares_at_the_fermi_level_percent": {"Cr 3d": 63, "V 3d": 25, "Ga 4p": 5, "C 2p": 4, "Ga 4s": 1, "the rest": 2}, "states_at_the_fermi_level_per_eV_per_atom_of_its_element": {"V 3d": 0.77, "Cr 3d": 0.96, "Ga 4s": 0.022, "Ga 4p": 0.095, "C 2p": 0.087}}, "ground_state": {"method": "r²SCAN", "program": "our DFT code", "energy_above_hull_meV_per_atom": 23, "magnetic_order": "antiferromagnetic"}, "notes_on_the_results": {"notes": ["Part of Ga 4p lies far down, among the s bands, which pull its lower mark down to −8.4 eV, so that isn't given as a value.", "Within 1.5 eV of the Fermi level the density of states, per eV and atom and averaged over about 0.1 eV, is highest (0.90) at the upper end of that range. Within 1.5 eV of the Fermi level it is lowest (0.38) at −1.45 eV.", "The remaining notes are on the crystal's structure and ground state.", "Against the structure on which the magnetic orders were first compared, the lowest one's relaxation strains the crystal by up to 1.3% and shifts atoms by up to 0.04 Å."]}, "run_times": {"this_property": ["Our DFT code, r²SCAN single point with density of states (48 atoms, 105 k-points, 624-point k-mesh for the density of states, spin-polarised): 7.8 min on 16 vCPUs (AMD EPYC)."]}}